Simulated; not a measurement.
{"formula": "Mg4NF5", "space_group": "C2/m", "property": "relaxed structure and formation energy", "method": {"name": "r²SCAN", "program": "dft", "known_error": "On oxides and halides in our tests, it missed measured formation enthalpies by 0.07 eV per atom and volumes by 1% on average. Its competing phases and elements may have used one too. Put on one zero, their energies agreed within 0.13 meV per atom in nine of ten, but about one magnetic run in fifty ended in another state."}, "notes": ["A learned potential took the relaxation's first steps, and DFT finished it. No distortion of lower symmetry was looked for, except any that an order of spins or orbitals brings, so the crystal may be unstable against one.", "The hull is built from a list of measured and predicted phases of these elements, in the same method. Most of those were relaxed by a learned potential and then loosely by DFT, which in a few left the potential's cell as it was.", "A label such as Mg1 counts that element's sites, in the structure's order.", "The formation energy is relative to hcp Mg, N₂ molecules and F₂ molecules.", "Our list of phases has no other structure of this formula, so none was compared.", "The gap of a halide in r²SCAN is typically 25 to 35% too narrow, by our tests."], "values": {"formation_energy_eV_per_atom": -3.027, "energy_above_hull_meV_per_atom": 93, "cohesive_energy_eV_per_atom": 4.63, "band_gap_eV": 2.71, "gap_is_direct": true, "least_direct_gap_eV": 2.71, "density_g_per_cm3": 3.05, "volume_Å3_per_atom": 11.21, "magnetic_order": "none", "dimensions_of_bonding": 3, "is_polar": false, "nearest_neighbours_Å": {"Mg–F": 1.97, "Mg–N": 2.08}, "neighbours": {"Mg1": "5 F (2 at 1.97, 1 at 2.00 and 2 at 2.16 Å) and 1 N at 2.08 Å [MgF₅N octahedron, angles 77 to 104°]", "Mg2": "4 F (1 at 2.08, 1 at 2.11 and 2 at 2.20 Å) and 2 N at 2.08 Å [MgF₄N₂ octahedron, angles 87 to 96°]", "N": "6 Mg at 2.08 Å", "F1": "4 Mg at 2.20 Å", "F2": "4 Mg (1 at 2.00, 1 at 2.11 and 2 at 2.16 Å)", "F3": "3 Mg (2 at 1.97 and 1 at 2.08 Å)"}, "shortest_distances_of_other_pairs_Å": {"Mg–Mg": 2.8}, "lowest_mixture_of_other_formulas": [{"formula": "Mg3NF3", "space_group": "Pm-3m", "share_of_atoms": 0.7, "formation_energy_eV_per_atom": -2.814, "structure_is_from": "the Materials Project"}, {"formula": "MgF2", "space_group": "P4_2/mnm", "share_of_atoms": 0.3, "formation_energy_eV_per_atom": -3.835, "structure_is_from": "the Materials Project"}], "energy_above_that_mixture_meV_per_atom": 93}, "structure": {"cell": {"a": 12.768, "b": 3.092, "c": 5.915, "beta": 106.16}, "sites": [["Mg", "4i", 0.1694, 0, 0.1277], ["Mg", "4i", 0.4976, 0, 0.2349], ["N", "2a", 0, 0, 0], ["F", "2c", 0, 0, 0.5], ["F", "4i", 0.3259, 0, 0.1243], ["F", "4i", 0.3325, 0, 0.668]], "relaxed_in": "r²SCAN", "before_relaxation": {"source": "a calculated one from the Alexandria database", "space_group": "C2/m", "cell": {"a": 12.932, "b": 3.138, "c": 6.017, "beta": 105.92}, "sites": [["Mg", "4i", 0.169, 0, 0.1275], ["Mg", "4i", 0.4969, 0, 0.233], ["N", "2a", 0, 0, 0], ["F", "2c", 0, 0, 0.5], ["F", "4i", 0.3255, 0, 0.1236], ["F", "4i", 0.3332, 0, 0.6707]]}}, "notes_on_the_results": {"notes": ["Through its 1 N and 5 F, Mg1 shares edges with 8 Mg, and corners with 2 Mg (Mg–F/N–Mg 162 to 180°). Through its 2 N and 4 F, Mg2 shares edges with 8 Mg, and corners with 5 Mg (Mg–F/N–Mg 162 to 180°).", "No moments survive from a start with parallel spins.", "The band gap is direct, at Γ."]}, "run_times": {"relaxation_and_ground_state": ["The learned potential PET-MAD, first guess at the structure, which DFT may not use (10 atoms): 11 s on 4 vCPUs (Intel Xeon).", "r²SCAN single point, 2 runs (10 atoms): 12 s (96 k-points, spin-polarised) and 15 s (405 k-points) on 4 vCPUs (AMD EPYC).", "r²SCAN relaxation (10 atoms, 96 k-points, 5 steps): 10 s on 4 vCPUs (AMD EPYC).", "r²SCAN single point with band energies, 2 runs (10 atoms, 96 k-points): 7 s (bands at 5 k-points) and 18 s (bands at 178 k-points) on 4 vCPUs (AMD EPYC).", "Together these used 4.9 vCPU-minutes."]}}